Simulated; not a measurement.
{"formula": "La2NiSiI2", "space_group": "P3m1", "property": "band gap", "method": {"name": "HSE06, without phonons or spin–orbit coupling, but for the values that name the coupling", "program": "dft", "known_error": "In our tests on eight compounds of Cr, Fe, Co or Ni without moments, HSE06's gap was always wider than the measured one, by 0.5 to 2.3 eV, about as much as it lay above plain r²SCAN's."}, "notes": ["HSE06's band edges were sought on its k-mesh, at points where the ground state's bands lie at or near their edges, and where its own levels pointed to a narrower gap. So a place that symmetry doesn't fix is usually taken from those bands, and is only rough.", "The change that spin–orbit coupling makes to the gap is from HSE06 made self-consistent with it.", "Coordinates of k are in the reciprocal axes of the conventional cell."], "structure": {"cell": {"a": 4.246, "c": 11.594}, "sites": [["La", "1a", 0, 0, 0], ["La", "1a", 0, 0, 0.3251], ["Ni", "1b", "1/3", "2/3", 0.1577], ["Si", "1c", "2/3", "1/3", 0.1661], ["I", "1b", "1/3", "2/3", 0.5142], ["I", "1c", "2/3", "1/3", 0.8075]], "relaxed_in": "r²SCAN+rVV10", "starting_structure": "a calculated one from the Open Quantum Materials Database"}, "values": {"band_gap_eV": 0.53, "gap_type": "indirect", "valence_top_at": "A", "conduction_bottom_at": "near k = (0.44, 0, 0.07)", "least_direct_gap_eV": 0.8, "least_direct_gap_at": "Γ", "band_gap_with_spin_orbit_eV": 0.5, "least_direct_gap_with_spin_orbit_eV": 0.79}, "ground_state": {"method": "r²SCAN+rVV10", "program": "dft", "energy_above_hull_meV_per_atom": 0, "band_gap_eV": 0.29, "band_gap_with_spin_orbit_eV": 0.27, "magnetic_order": "none"}, "run_times": {"this_property": ["HSE06 single point with band energies, 3 runs (6 atoms): from 35 s (36 k-points, bands at 3 k-points) to 60 s (144 k-points, bands at 7 k-points) on 16 vCPUs (Intel Xeon), summing to 2.5 min.", "HSE06 single point (6 atoms, 144 k-points): 26 s on 16 vCPUs (Intel Xeon).", "HSE06+SOC single point with band energies (6 atoms, 36 k-points, bands at 3 k-points): 4.4 min on 16 vCPUs (Intel Xeon).", "Together these used 2.0 vCPU-hours."]}}